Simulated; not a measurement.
{"formula": "Sr3CePu2N6", "space_group": "C2/m", "property": "effective masses", "method": {"name": "r²SCAN without spin–orbit coupling or phonons, as the bare bands' conductivity masses, averaged over each edge's carriers at 300 K", "program": "The DFT code and BoltzTraP2 26.3.1", "known_error": "We have no test on magnets or on bands as narrow as its electrons', whose masses depend strongly on the functional, and whose real carriers often hop as small polarons."}, "notes": ["A carrier's mass is the harmonic mean over directions.", "The distance to the next band is the least at one k-point, among the states within 0.1 eV of the edge.", "A density-of-states mass is that of one band with both spins which would hold as many carriers.", "The moments are held in their order, which a real crystal may have lost at 300 K. Another order, even of nearly the same energy, can halve or double a heavy mass.", "In reality an actinide's 5f bands are much changed by spin–orbit coupling and by correlation, which are left out, so the figures for any edge that is made of them are only a rough guide.", "Coordinates of k are in the reciprocal axes of the conventional cell.", "The remaining notes are on the crystal's structure and ground state.", "A partly filled 5f shell has several states in r²SCAN, and a calculation can end in one that is up to 0.1 eV per atom above the lowest, with another gap and another ranking of the magnetic orders.", "r²SCAN puts the filled 5f levels of plutonium too high and the empty ones too low, so the real gap may be much wider than r²SCAN's.", "With spin–orbit coupling a gap in r²SCAN is usually too narrow, so it needn't be nearer the real one than the gap without.", "r²SCAN can choose the wrong magnetic order, or give one to a crystal that really has none."], "caution": "Some of these results are doubtful; see the notes after them.", "values": {"electron_mass_mₑ": 3.0, "electron_masses_by_direction_mₑ": {"at 16° from [10−1]": 1.8, "at 26° from [101]": 3.9, "along b": 5.1}, "electron_density_of_states_mass_mₑ": 2.2, "effective_density_of_conduction_states_at_300_K_per_cm3": 8.4e+19, "conduction_bottom_at": "zone-boundary point k = (0.5, 0.5, 0)", "distance_to_the_next_conduction_band_of_its_spin_eV": 0.03, "distance_to_the_conduction_bottom_of_the_other_spin_eV": 0.25, "hole_mass_mₑ": 1.3, "hole_masses_by_direction_mₑ": {"at 20° from a": 0.76, "along b": 1.6, "at 20° from the normal to the ab plane": 3.3}, "hole_density_of_states_mass_mₑ": 1.6, "effective_density_of_valence_states_at_300_K_per_cm3": 5.2e+19, "valence_top_at": "zone-boundary point k = (0.5, 0.5, 0)", "distance_to_the_next_valence_band_of_its_spin_eV": 0.08, "distance_to_the_valence_top_of_the_other_spin_eV": 0.92}, "structure": {"cell": {"a": 15.852, "b": 3.599, "c": 7.247, "beta": 103.63}, "sites": [["Sr", "2a", 0, 0, 0], ["Sr", "4i", 0.3323, 0, 0.6678], ["Ce", "2c", 0, 0, 0.5], ["Pu", "4i", 0.3328, 0, 0.1658], ["N", "4i", 0.1592, 0, 0.614], ["N", "4i", 0.1773, 0, 0.0545], ["N", "4i", 0.489, 0, 0.2727]], "relaxed_in": "r²SCAN", "starting_structure": "a calculated one from the Alexandria database"}, "ground_state": {"method": "r²SCAN", "program": "dft", "energy_above_hull_meV_per_atom": 9, "magnetic_order": "ferromagnetic"}, "notes_on_the_results": {"notes": ["The gap of these bands, 0.52 eV, is well under HSE06's, 1.35, so their edges may be other states than the real ones, or have other shapes.", "The conduction band may be cerium's 4f, which r²SCAN misplaces.", "The remaining notes are on the crystal's structure and ground state.", "The ground state's moments on plutonium are the spins alone, without the orbital moments that spin–orbit coupling brings. The real moments on plutonium, and their order, may be quite different, or they may vanish."]}, "run_times": {"this_property": ["r²SCAN single point with band energies, 5 runs (12 atoms, 192 k-points, spin-polarised): from 34 s (bands at 85 k-points) to 92 s (bands at 262 k-points) on 16 vCPUs, summing to 5.8 min.", "BoltzTraP2, band interpolation and Boltzmann transport (12 atoms, 14 bands, 604 irreducible k-points): 17 s on 4 vCPUs (AMD EPYC).", "Together these used 95 vCPU-minutes."]}}